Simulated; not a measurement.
{"material": "amorphous Mg₀.₆La₀.₄O₁.₂ on monolayer MoSe₂", "family": "amorphous insulators on monolayer channels", "design": {"channel": "MoSe2", "host": "Mg", "guest": "La", "share": 0.4, "nitrogen": 0}, "what": "one periodic stack of amorphous Mg₀.₆La₀.₄O₁.₂ and monolayer MoSe₂, with two interfaces", "formula": "La24Mg36Mo12H8O76Se24", "method": "A stack is periodic, with one perfect trigonal prismatic sheet of 12 formula units between the two faces of a film of the insulator. The film was melted and quenched alone by the learned potential PET-MAD, with every mass set to 25 u, and four hydrogens on each face, which extra anions balance (two H₂O in an oxide). Restraints kept it within 21 Å, the anions apart, and each hydrogen on an anion near its face. That potential, with D3's dispersion, laid the sheet on the film and set the stack's height. Then r²SCAN+rVV10 relaxed its atoms for up to about eight steps at Γ, and r²SCAN at one other k-point lined up the sheet and the film's middle by the potentials at their atoms. The insulator's edges are medians over 6 cells of the glass alone, which PET-MAD quenched and r²SCAN relaxed. They are from PBE0 with 1/ε∞ of exact exchange, in one snapshot of PET-MAD's zero-point and 300 K vibrations. The sheet is cut from the 2H crystal, as r²SCAN+rVV10 relaxes that. Its edges are the free sheet's in HSE06, each moved as spin–orbit coupling moves r²SCAN's. The code is our DFT code, but for the crystal, the spin–orbit shifts and the glass's ε∞, which are VASP's.", "check_against_measurements": {"summary": "This method failed its check, against 20 barriers for holes by photoemission on MoS₂ and WS₂ of one or more layers. A change of insulator was 1.31 eV off (root mean square), where 0.5 was allowed and predicting no change gives 1.28. The values were 1.0 eV off, and the worst, one each of TiO₂ and ZnO, 2.5 eV. Three changes of channel on silica were 0.95 eV off, against 0.57. Six conduction edges by internal photoemission were from 0.4 eV too low to 1.4 eV too high. These figures are from before hydrogen was tethered to the anions in the melt. The channel's gap, which the barrier for electrons subtracts, is unchecked, as are the density, the permittivity and the bonds.", "properties": {}}, "caveats": ["The barriers rest on the dipoles of the film's faces, which the potential and the assumed amount of hydrogen set, and the standard errors leave that out. The potential feels no long-range field, and nothing keeps a film unpolarised. So a stack's barriers are for the film's middle, between faces whose own can differ by 2 eV. An insulator that is grown on a sheet may meet it quite differently, and its screening of the sheet's gap isn't included.", "A stack has a gap if r²SCAN gives it over 0.3 eV at its one k-point. The others are averaged in, and the mean is unsound if they are the majority.", "By our own rule, a cell is partly crystallised if its cations' strongest Bragg peak is over half a perfect crystal's. Glassy ones have 0.15 to 0.4 of it, and some lie between.", "The hybrid's gaps of these glasses can miss those of real films by about 2 eV either way. Silica's is 9.9 eV against a measured 8.9 (Afanas'ev and Stesmans, 2000).", "The quick quench leaves defects in some films, such as molecules of water, or silicon with under four anions."], "this_stack": {"electron_barrier_ev": 3.296, "hole_barrier_ev": 0.299, "r2scan_gap_at_one_k_point_ev": 0.886}, "mean_of_all_stacks": {"electron_barrier_ev": 3.105, "hole_barrier_ev": 0.489, "percent_with_a_gap": 100.0}, "partly_crystallised": false, "strongest_bragg_peak_of_the_cations": 0.166, "closest_pair_across_without_hydrogen": {"atoms": "Se–O", "angstrom": 3.03}, "hydrogens_on_no_anion": 0, "oxygens_with_two_or_more_hydrogens": 0, "quench_ps": 15.0, "structure_from_learned_potential": {"lattice_angstrom": [[11.46, 0.0, 0.0], [-5.73, 9.924, 0.0], [0.0, 0.0, 26.594]], "sites_fractional": [["Mo", 0.183, 0.6693, 0.0602], ["Se", 0.851, 0.336, 0.9976], ["Se", 0.8498, 0.3368, 0.1219], ["Mo", 0.3535, 0.0064, 0.0604], ["Se", 0.0175, 0.6696, 0.9974], ["Se", 0.016, 0.669, 0.1222], ["Mo", 0.1824, 0.1711, 0.0605], ["Se", 0.8501, 0.8368, 0.9977], ["Se", 0.8498, 0.8366, 0.1223], ["Mo", 0.3512, 0.5044, 0.061], ["Se", 0.017, 0.1701, 0.9976], ["Se", 0.016, 0.1698, 0.1228], ["Mo", 0.5204, 0.8366, 0.06], ["Se", 0.1847, 0.5031, 0.9986], ["Se", 0.1831, 0.5038, 0.1229], ["Mo", 0.5183, 0.3374, 0.0602], ["Se", 0.1833, 0.0034, 0.999], ["Se", 0.1835, 0.0026, 0.1202], ["Mo", 0.6836, 0.6693, 0.06], ["Se", 0.3497, 0.337, 0.9996], ["Se", 0.3508, 0.3367, 0.1227], ["Mo", 0.8508, 0.0034, 0.0602], ["Se", 0.5168, 0.669, 0.9978], ["Se", 0.5184, 0.6705, 0.1228], ["Mo", 0.6835, 0.17, 0.0599], ["Se", 0.3522, 0.8395, 0.9994], ["Se", 0.3545, 0.8375, 0.1209], ["Mo", 0.8501, 0.5033, 0.0595], ["Se", 0.5173, 0.1706, 0.9972], ["Se", 0.5187, 0.1714, 0.1226], ["Mo", 0.0145, 0.8341, 0.06], ["Se", 0.683, 0.5033, 0.9969], ["Se", 0.6844, 0.5034, 0.1221], ["Mo", 0.0171, 0.3365, 0.0603], ["Se", 0.6843, 0.003, 0.9979], ["Se", 0.6846, 0.0043, 0.1224], ["O", 0.1183, 0.296, 0.8213], ["Mg", 0.892, 0.0904, 0.3709], ["O", 0.5186, 0.6126, 0.444], ["O", 0.8835, 0.9831, 0.8092], ["La", 0.6973, 0.3078, 0.7331], ["O", 0.0854, 0.1911, 0.3548], ["La", 0.8822, 0.2491, 0.8373], ["O", 0.5683, 0.5612, 0.6577], ["Mg", 0.1973, 0.5394, 0.7076], ["Mg", 0.5656, 0.9086, 0.5224], ["O", 0.7118, 0.6407, 0.3415], ["O", 0.8066, 0.3993, 0.8107], ["O", 0.4458, 0.1615, 0.5708], ["O", 0.8527, 0.4892, 0.2964], ["La", 0.918, 0.4455, 0.6121], ["La", 0.879, 0.0035, 0.5944], ["Mg", 0.9136, 0.7267, 0.5877], ["O", 0.9786, 0.1459, 0.5218], ["Mg", 0.3987, 0.9121, 0.3612], ["La", 0.991, 0.6198, 0.7629], ["O", 0.3996, 0.3747, 0.8792], ["Mg", 0.8502, 0.7823, 0.3905], ["Mg", 0.6911, 0.507, 0.2912], ["Mg", 0.033, 0.2107, 0.287], ["O", 0.1559, 0.7816, 0.7014], ["Mg", 0.8606, 0.0167, 0.4696], ["O", 0.0983, 0.5823, 0.3727], ["O", 0.5357, 0.0312, 0.4774], ["La", 0.3535, 0.5409, 0.4986], ["O", 0.3256, 0.2539, 0.4227], ["La", 0.2663, 0.5332, 0.8377], ["O", 0.1685, 0.357, 0.7081], ["O", 0.5954, 0.8922, 0.2662], ["Mg", 0.2965, 0.6365, 0.3556], ["Mg", 0.7099, 0.8962, 0.8462], ["Mg", 0.953, 0.2638, 0.6975], ["La", 0.168, 0.0399, 0.3796], ["La", 0.1694, 0.3238, 0.6149], ["O", 0.0212, 0.8001, 0.362], ["O", 0.5626, 0.0886, 0.3533], ["O", 0.3486, 0.2879, 0.642], ["O", 0.3419, 0.4922, 0.3475], ["O", 0.81, 0.1772, 0.7497], ["O", 0.2389, 0.8543, 0.2229], ["Mg", 0.9834, 0.3002, 0.4842], ["Mg", 0.0326, 0.888, 0.4926], ["O", 0.89, 0.8024, 0.6498], ["O", 0.0688, 0.6979, 0.5907], ["O", 0.0497, 0.4511, 0.8812], ["Mg", 0.1039, 0.2097, 0.7564], ["La", 0.5435, 0.0839, 0.6265], ["O", 0.976, 0.0882, 0.7062], ["Mg", 0.5969, 0.7951, 0.4122], ["O", 0.7038, 0.0557, 0.8723], ["O", 0.9565, 0.7983, 0.2506], ["O", 0.4827, 0.0929, 0.7135], ["O", 0.7247, 0.3404, 0.4183], ["O", 0.9777, 0.9636, 0.4346], ["O", 0.7079, 0.8115, 0.7292], ["Mg", 0.2682, 0.1433, 0.5789], ["O", 0.7606, 0.8957, 0.3671], ["La", 0.7524, 0.8239, 0.28], ["O", 0.5229, 0.838, 0.8104], ["Mg", 0.8174, 0.7814, 0.7819], ["La", 0.8229, 0.5082, 0.4855], ["O", 0.0534, 0.7255, 0.4789], ["Mg", 0.3725, 0.859, 0.4584], ["O", 0.2225, 0.5636, 0.63], ["O", 0.8488, 0.1676, 0.4308], ["O", 0.4436, 0.5199, 0.7938], ["O", 0.7894, 0.5365, 0.5718], ["O", 0.859, 0.1921, 0.3142], ["O", 0.0042, 0.8314, 0.774], ["O", 0.3045, 0.777, 0.3092], ["La", 0.4842, 0.7142, 0.6294], ["O", 0.5392, 0.6234, 0.5545], ["Mg", 0.6914, 0.7152, 0.5018], ["La", 0.4746, 0.9507, 0.8728], ["La", 0.4124, 0.413, 0.7151], ["Mg", 0.2085, 0.7358, 0.6369], ["O", 0.1625, 0.3627, 0.4562], ["O", 0.6882, 0.7147, 0.8362], ["O", 0.1555, 0.0632, 0.8777], ["La", 0.4292, 0.1679, 0.4815], ["La", 0.0837, 0.9517, 0.6904], ["Mg", 0.4016, 0.429, 0.2903], ["O", 0.4231, 0.7828, 0.4026], ["O", 0.2144, 0.1329, 0.776], ["Mg", 0.5428, 0.7071, 0.7694], ["O", 0.9534, 0.0314, 0.2616], ["O", 0.9974, 0.4564, 0.5222], ["Mg", 0.227, 0.3427, 0.3911], ["La", 0.0605, 0.702, 0.2915], ["Mg", 0.1357, 0.6625, 0.5281], ["O", 0.2198, 0.3075, 0.2531], ["Mg", 0.1667, 0.206, 0.4907], ["O", 0.9707, 0.4538, 0.7016], ["Mg", 0.385, 0.1278, 0.7696], ["O", 0.2728, 0.055, 0.3034], ["O", 0.1943, 0.62, 0.7758], ["O", 0.5319, 0.0959, 0.2526], ["O", 0.3706, 0.9836, 0.8108], ["Mg", 0.1093, 0.74, 0.4097], ["La", 0.5517, 0.4208, 0.585], ["O", 0.5744, 0.5618, 0.2485], ["O", 0.9374, 0.2433, 0.6243], ["O", 0.6788, 0.8735, 0.4795], ["O", 0.3438, 0.7164, 0.8956], ["O", 0.8762, 0.8327, 0.5392], ["O", 0.6944, 0.3159, 0.6444], ["Mg", 0.8106, 0.0043, 0.7439], ["La", 0.1244, 0.0065, 0.2363], ["O", 0.2809, 0.9228, 0.4144], ["O", 0.2961, 0.3264, 0.5443], ["Mg", 0.0569, 0.9822, 0.8173], ["O", 0.3408, 0.7464, 0.5177], ["Mg", 0.7363, 0.6803, 0.6899], ["La", 0.5691, 0.4716, 0.4017], ["O", 0.7726, 0.654, 0.4471], ["Mg", 0.6692, 0.0723, 0.2948], ["O", 0.7585, 0.5899, 0.7504], ["La", 0.6174, 0.4913, 0.8304], ["O", 0.5129, 0.3189, 0.7711], ["O", 0.6368, 0.9444, 0.5906], ["O", 0.1003, 0.0706, 0.6151], ["O", 0.3981, 0.8598, 0.6482], ["O", 0.4067, 0.658, 0.7132], ["Mg", 0.4706, 0.1701, 0.3092], ["Mg", 0.6625, 0.1398, 0.4213], ["O", 0.5796, 0.3929, 0.4959], ["Mg", 0.4159, 0.8768, 0.2523], ["La", 0.3751, 0.8535, 0.7407], ["O", 0.2026, 0.058, 0.5095], ["La", 0.8909, 0.3839, 0.3589], ["Mg", 0.2438, 0.2351, 0.8442], ["O", 0.5179, 0.3561, 0.3167], ["H", 0.2239, 0.3337, 0.2185], ["H", 0.5442, 0.1281, 0.2186], ["H", 0.5663, 0.5567, 0.2125], ["H", 0.2086, 0.8152, 0.1902], ["H", 0.1352, 0.0421, 0.9125], ["H", 0.3966, 0.3559, 0.9146], ["H", 0.0243, 0.5028, 0.9022], ["H", 0.2896, 0.6883, 0.9256]]}, "structure_after_r2scan": {"lattice_angstrom": [[11.46, 0.0, 0.0], [-5.73, 9.924, 0.0], [0.0, 0.0, 26.594]], "sites_fractional": [["Mo", 0.2553, 0.6917, 0.06], ["Se", 0.9198, 0.3557, 0.9976], ["Se", 0.921, 0.3581, 0.1229], ["Mo", 0.4221, 0.0261, 0.0613], ["Se", 0.0865, 0.6907, 0.9977], ["Se", 0.0845, 0.689, 0.1208], ["Mo", 0.2545, 0.1924, 0.06], ["Se", 0.9208, 0.8586, 0.9973], ["Se", 0.9215, 0.8589, 0.1227], ["Mo", 0.4213, 0.5264, 0.0609], ["Se", 0.0879, 0.1926, 0.9975], ["Se", 0.0873, 0.1915, 0.1226], ["Mo", 0.5907, 0.86, 0.0608], ["Se", 0.255, 0.5249, 0.9977], ["Se", 0.2541, 0.5259, 0.1232], ["Mo", 0.5884, 0.3591, 0.0609], ["Se", 0.2564, 0.0261, 0.9976], ["Se", 0.2545, 0.0261, 0.1221], ["Mo", 0.7551, 0.6916, 0.0603], ["Se", 0.4222, 0.3602, 0.9993], ["Se", 0.4206, 0.3585, 0.1234], ["Mo", 0.9208, 0.025, 0.0601], ["Se", 0.5882, 0.6923, 0.9979], ["Se", 0.5897, 0.693, 0.1232], ["Mo", 0.7549, 0.1903, 0.0608], ["Se", 0.4242, 0.8611, 0.9991], ["Se", 0.423, 0.8585, 0.1231], ["Mo", 0.9184, 0.5223, 0.0596], ["Se", 0.5883, 0.1919, 0.9982], ["Se", 0.5893, 0.1926, 0.1233], ["Mo", 0.0877, 0.8591, 0.0597], ["Se", 0.7525, 0.524, 0.9973], ["Se", 0.7551, 0.5255, 0.1233], ["Mo", 0.088, 0.3592, 0.0603], ["Se", 0.7553, 0.0253, 0.9975], ["Se", 0.7562, 0.0251, 0.1239], ["O", 0.1055, 0.3012, 0.8246], ["Mg", 0.8784, 0.0803, 0.3718], ["O", 0.4983, 0.6017, 0.4413], ["O", 0.8674, 0.9865, 0.8133], ["La", 0.6823, 0.3067, 0.732], ["O", 0.0712, 0.1795, 0.3532], ["La", 0.8642, 0.2495, 0.839], ["O", 0.5498, 0.5615, 0.6592], ["Mg", 0.1761, 0.5364, 0.7085], ["Mg", 0.5462, 0.8989, 0.5222], ["O", 0.6981, 0.6336, 0.3392], ["O", 0.7852, 0.3988, 0.8146], ["O", 0.4243, 0.1557, 0.5723], ["O", 0.8418, 0.4824, 0.2947], ["La", 0.8983, 0.4403, 0.6115], ["La", 0.859, 0.9991, 0.5944], ["Mg", 0.8929, 0.7229, 0.5884], ["O", 0.9587, 0.1395, 0.5216], ["Mg", 0.379, 0.9021, 0.3599], ["La", 0.9719, 0.6236, 0.7611], ["O", 0.4071, 0.3414, 0.8825], ["Mg", 0.8323, 0.7735, 0.3897], ["Mg", 0.6783, 0.4973, 0.2907], ["Mg", 0.018, 0.1961, 0.2856], ["O", 0.1379, 0.7807, 0.7018], ["Mg", 0.8408, 0.008, 0.4702], ["O", 0.0821, 0.5757, 0.3713], ["O", 0.5174, 0.0237, 0.4771], ["La", 0.3351, 0.5344, 0.4969], ["O", 0.3138, 0.2477, 0.4204], ["La", 0.2447, 0.5413, 0.8393], ["O", 0.1463, 0.355, 0.7099], ["O", 0.5857, 0.8868, 0.262], ["Mg", 0.2797, 0.6264, 0.3543], ["Mg", 0.6917, 0.8941, 0.8495], ["Mg", 0.9342, 0.261, 0.698], ["La", 0.1529, 0.0318, 0.3801], ["La", 0.1499, 0.3204, 0.6154], ["O", 0.0034, 0.7916, 0.3606], ["O", 0.5465, 0.077, 0.3526], ["O", 0.3276, 0.2867, 0.6444], ["O", 0.3217, 0.4812, 0.3443], ["O", 0.797, 0.1789, 0.7532], ["O", 0.2453, 0.8589, 0.216], ["Mg", 0.9653, 0.2937, 0.4837], ["Mg", 0.0112, 0.8799, 0.4919], ["O", 0.8698, 0.8012, 0.6508], ["O", 0.0483, 0.6925, 0.5904], ["O", 0.0277, 0.4539, 0.8862], ["Mg", 0.0849, 0.2115, 0.7588], ["La", 0.5265, 0.0788, 0.6261], ["O", 0.9576, 0.0858, 0.7088], ["Mg", 0.5779, 0.7855, 0.4106], ["O", 0.6848, 0.0531, 0.8771], ["O", 0.9504, 0.7874, 0.2439], ["O", 0.4734, 0.0892, 0.7143], ["O", 0.7086, 0.3344, 0.4168], ["O", 0.9564, 0.9564, 0.4327], ["O", 0.6873, 0.8107, 0.7343], ["Mg", 0.2466, 0.1375, 0.5786], ["O", 0.7409, 0.8874, 0.3639], ["La", 0.7372, 0.8135, 0.2791], ["O", 0.4946, 0.8252, 0.8163], ["Mg", 0.8009, 0.7824, 0.7856], ["La", 0.803, 0.5009, 0.486], ["O", 0.0327, 0.7172, 0.4782], ["Mg", 0.3552, 0.8504, 0.4574], ["O", 0.2029, 0.5602, 0.6311], ["O", 0.8315, 0.1602, 0.4298], ["O", 0.4153, 0.5066, 0.8014], ["O", 0.7693, 0.5325, 0.5718], ["O", 0.8473, 0.1831, 0.313], ["O", 0.9882, 0.8355, 0.7765], ["O", 0.2908, 0.7674, 0.3065], ["La", 0.4624, 0.7072, 0.6293], ["O", 0.5176, 0.6177, 0.5544], ["Mg", 0.6719, 0.7072, 0.5016], ["La", 0.4507, 0.9488, 0.8724], ["La", 0.3909, 0.4137, 0.7167], ["Mg", 0.1885, 0.7333, 0.6368], ["O", 0.1434, 0.354, 0.4543], ["O", 0.6708, 0.7122, 0.8398], ["O", 0.146, 0.0782, 0.8793], ["La", 0.4101, 0.1598, 0.483], ["La", 0.0639, 0.9539, 0.691], ["Mg", 0.3874, 0.4189, 0.2889], ["O", 0.4035, 0.7728, 0.4014], ["O", 0.202, 0.1387, 0.7756], ["Mg", 0.5215, 0.6981, 0.7747], ["O", 0.9417, 0.0205, 0.2561], ["O", 0.9782, 0.4491, 0.5224], ["Mg", 0.2114, 0.3334, 0.3896], ["La", 0.0473, 0.694, 0.292], ["Mg", 0.116, 0.6564, 0.5278], ["O", 0.2071, 0.2942, 0.2509], ["Mg", 0.1462, 0.1994, 0.491], ["O", 0.9478, 0.451, 0.7017], ["Mg", 0.3708, 0.128, 0.7675], ["O", 0.2578, 0.039, 0.3026], ["O", 0.1701, 0.6174, 0.7771], ["O", 0.5226, 0.0916, 0.2525], ["O", 0.3498, 0.9838, 0.8105], ["Mg", 0.0899, 0.7306, 0.4095], ["La", 0.5313, 0.4162, 0.5864], ["O", 0.5613, 0.552, 0.2466], ["O", 0.916, 0.237, 0.625], ["O", 0.6578, 0.8644, 0.4779], ["O", 0.2992, 0.7209, 0.9008], ["O", 0.8564, 0.8287, 0.5387], ["O", 0.675, 0.3106, 0.6439], ["Mg", 0.7947, 0.0042, 0.7474], ["La", 0.1175, 0.9983, 0.2348], ["O", 0.2623, 0.9124, 0.4133], ["O", 0.2749, 0.3192, 0.5444], ["Mg", 0.0459, 0.9899, 0.8186], ["O", 0.3218, 0.7387, 0.5173], ["Mg", 0.7163, 0.6828, 0.692], ["La", 0.5522, 0.4597, 0.4014], ["O", 0.7543, 0.6471, 0.4466], ["Mg", 0.6571, 0.0626, 0.2954], ["O", 0.7413, 0.5922, 0.752], ["La", 0.6083, 0.485, 0.8302], ["O", 0.4982, 0.3189, 0.769], ["O", 0.6162, 0.9356, 0.591], ["O", 0.0808, 0.0674, 0.6155], ["O", 0.3788, 0.8551, 0.6493], ["O", 0.3864, 0.6513, 0.7171], ["Mg", 0.4563, 0.1605, 0.309], ["Mg", 0.645, 0.1324, 0.4213], ["O", 0.56, 0.3848, 0.4961], ["Mg", 0.4076, 0.8733, 0.2513], ["La", 0.3564, 0.8494, 0.7403], ["O", 0.1816, 0.0506, 0.5085], ["La", 0.8766, 0.3735, 0.3585], ["Mg", 0.2461, 0.2517, 0.8409], ["O", 0.5036, 0.3466, 0.3149], ["H", 0.2072, 0.3221, 0.2167], ["H", 0.5399, 0.1283, 0.219], ["H", 0.5539, 0.5482, 0.2105], ["H", 0.2004, 0.7913, 0.1905], ["H", 0.0937, 0.0758, 0.9078], ["H", 0.3961, 0.281, 0.9096], ["H", 0.9895, 0.5101, 0.8935], ["H", 0.2208, 0.6919, 0.9215]]}, "definitions": "The barrier for holes is the channel's valence edge less the insulator's, and that for electrons is the insulator's conduction edge less the channel's. By our own rule, the glass's valence edge passes over one filled level for every 20 anions, which in oxides usually puts it 0.2 to 0.7 eV under the highest, and with nitrogen can put it further. Its conduction edge passes over up to as many empty levels that are spread over fewer than ten atoms.", "run_times": ["r²SCAN and HSE06 on the channel in our DFT code, 2 runs (3 to 12 atoms): 10 to 58 s each on 16 vCPUs (AMD EPYC).", "melt, quench and vibrations of the glass with PET-MAD, 6 runs (110 atoms): 2,169 to 2,348 s each on 4 vCPUs (AMD EPYC).", "r²SCAN relaxation of the glass in our DFT code, 6 runs (110 atoms): 108 to 551 s each on 16 vCPUs (AMD EPYC).", "levels of the glass in our DFT code, once with HSE06 and twice with dielectric-dependent PBE0, 6 runs (110 atoms): 311 to 497 s each on 16 vCPUs (AMD EPYC).", "melt and quench of the film with PET-MAD, 16 runs (144 atoms): 2,261 to 2,611 s each on 4 vCPUs (AMD EPYC).", "relaxation of the sheet on the film with PET-MAD and D3, 16 runs (180 atoms): 464 to 1,614 s each on 4 vCPUs (AMD EPYC).", "r²SCAN+rVV10 relaxation of the stack in our DFT code, 16 runs (180 atoms): 114 to 231 s each on 16 vCPUs (AMD EPYC)."]}